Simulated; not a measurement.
{"formula": "Mg2Pd5Sn", "space_group": "Pbam", "property": "Mössbauer parameters", "of": {"nucleus": "119Sn"}, "method": {"name": "r²SCAN", "program": "dft", "known_error": "In our tests its isomer shifts missed 27 measured ones by 0.12 mm/s on average, and its splittings were typically a quarter off, and too large for tin(II)."}, "notes": ["The parameters are for atoms at rest. Velocities are for the γ ray of 23.87 keV. The splitting has the sign of eQVzz, for the excited level's tabulated quadrupole moment Q of −132 mb (Stone, IAEA, INDC(NDS)-0833, 2021).", "The isomer shift is against CaSnO₃ or SnO₂, from the density at the nucleus by a straight line that is fitted to the measured shifts of 27 sites. How well it ranks similar crystals hasn't been tested.", "Spin–orbit coupling is left out, which can move the gradients at and beside Sn. In our tests it moved some heavy elements' by next to nothing, and Bi's in Bi₂Se₃ by over half."], "values": {"sites": {"Sn": {"isomer_shift_mm_per_s": 1.46, "quadrupole_splitting_mm_per_s": -0.58, "Vzz_1e21_V_per_m2": 6.71, "asymmetry": 0.53, "Vzz_axis": "at 82° to its shortest bond (to Pd)"}}}, "structure": {"cell": {"a": 5.553, "b": 10.952, "c": 4.158}, "sites": [["Mg", "4g", 0.1819, 0.1414, 0], ["Pd", "2b", 0, 0, 0.5], ["Pd", "4g", 0.2028, 0.3868, 0], ["Pd", "4h", 0.0632, 0.745, 0.5], ["Sn", "2d", 0, 0.5, 0.5]], "relaxed_in": "r²SCAN", "starting_structure": "a calculated one from the Alexandria database"}, "ground_state": {"method": "r²SCAN", "program": "dft", "energy_above_hull_meV_per_atom": 0, "magnetic_order": "none"}, "notes_on_the_results": {"notes": ["By Löwdin's projections, Sn's valence shell holds 1.38 s and 3.07 p electrons, of which the p orbital along the axis of Vzz holds 1.01 electrons, and the two across it 1.03 each on average. These counts move charge from anions to cations, so they compare only between sites with like neighbours, and to about 0.03 electron. In our tests an imbalance of under 0.2 electron followed the gradient poorly. In a few test crystals an s electron was worth about +3.6 mm/s of shift, and a p electron −0.4."]}, "run_times": {"this_property": ["r²SCAN single point with electric field gradients, 2 runs (16 atoms): 17 s (378 k-points) and 22 s (704 k-points) on 16 vCPUs (AMD EPYC).", "r²SCAN single point (16 atoms, 378 k-points): 24 s on 16 vCPUs (AMD EPYC).", "Together these used 17 vCPU-minutes."]}}